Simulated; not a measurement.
{"formula": "Ba6RhBi2", "space_group": "P2_1/c", "property": "Bader charges", "method": {"name": "r²SCAN+rVV10, with Bader's analysis of the density", "program": "our DFT code", "known_error": "In our tests on over 100 crystals, our DFT code's and VASP's mean charges of an element differed by 0.01 e in the median, and by about 0.3 e at most, in perchlorates, where our DFT code's match a calculation with all the electrons."}, "notes": ["Sites are numbered by element in the order of the structure's list, and are given only where an element's atoms differ by 0.05 e or more.", "A Bader charge is not an oxidation state: in a salt it's usually smaller, and in an alloy it also counts how the atoms share the space.", "Our own script averages the atoms' charges, and gives any maximum of the density on a bond between two like atoms of a non-metal or metalloid to those atoms.", "The values leave out spin–orbit coupling.", "The remaining notes are on the crystal's structure and ground state.", "r²SCAN+rVV10 can give a metal moments that are too large, or that the real one lacks, and can choose the wrong order."], "caution": "Some of these results are doubtful; see the notes after them.", "values": {"mean_charges_e": null}, "structure": {"cell": {"a": 7.764, "b": 9.485, "c": 13.16, "beta": 124.08}, "sites": [["Ba", "4e", 0.1378, 0.0332, 0.2573], ["Ba", "4e", 0.2056, 0.7049, 0.0553], ["Ba", "4e", 0.3797, 0.1595, 0.0535], ["Rh", "2a", 0, 0, 0], ["Bi", "4e", 0.297, 0.1107, 0.7412]], "relaxed_in": "r²SCAN+rVV10", "starting_structure": "a calculated one from the Alexandria database"}, "ground_state": {"method": "r²SCAN+rVV10", "program": "our DFT code", "energy_above_hull_meV_per_atom": 62, "magnetic_order": "ferromagnetic", "kind_of_order_is_decided_in_this_method": false}, "notes_on_the_results": {"notes": ["A run for this analysis departs from the ground state's: a moment differs by 0.87 μB. So one of the two isn't converged, or they are in different states. For that reason its figures, which follow, don't count as the crystal's values.", "Bader charges, in e, as each element's mean: Ba +0.92, Rh −1.71 and Bi −1.89.", "Where an element's atoms differ, their charges by site are: Ba1 +0.85, Ba2 +0.94 and Ba3 +0.96.", "The atoms' regions have mean volumes, in Å³, of: Ba 40.0, Rh 37.4 and Bi 62.1.", "The remaining notes are on the crystal's structure and ground state.", "The magnetic order is undecided, since a rougher run with opposed spins, which are slight within the atomic spheres, ended near or below parallel spins and wasn't followed up."]}, "run_times": {"this_property": ["Our DFT code, r²SCAN+rVV10 single point with Bader charges (18 atoms, 120 k-points, spin-polarised): 3.9 min on 16 vCPUs (AMD EPYC)."]}}